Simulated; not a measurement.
{"title": "Diffusion of Zn through Nb₄N₃, by Nb vacancies", "series": ["Guests in Nb₄N₃, on the Nb site", "Zn in conducting nitrides, on a metal's site"], "method": "Plane-wave PAW DFT in our DFT code, in a neutral periodic cell of the ideal crystal, of fixed size, at 0 K, with no zero-point energy or spin–orbit coupling. The learned potential PET-OMat-S 1.0 proposed starting structures, and gives none of the values. r²SCAN relaxed them with quicker settings: a 2×2×2 k-mesh, a smearing of 0.2 eV, coarser grids, larger cores for a host's late metals, and plane waves that fade out around 390 eV. r²SCAN's energies are single points at those structures, on a 6×6×6 mesh (interpolated from a coarser one) with that cutoff at 510 eV and a search for lower electronic and magnetic states, and are extrapolated from a smearing of 0.1 eV to none. PBEsol, RPBE and optB86b-vdW gave single points on the coarse mesh, with spin only where r²SCAN has moments and with those structures stretched to each one's own lattice, and take r²SCAN's correction for the mesh.", "search": "The potential found 27 forms and tried 107 paths between them. r²SCAN then made 18 relaxations, screened the saddles that could matter by single points, and made 9 climbing-image elastic bands, from bent starts. No saddle's vibrations were calculated. The search allows one vacancy, within 5.5 Å of the guest, and at most one host atom on a wrong site, so it leaves out clusters of vacancies. This is diffusion through the perfect lattice, while in a real film grain boundaries are often much faster.", "definitions": "The migration barrier is the highest saddle of the lowest path found on which the guest can travel without end, over the defect's lowest form. The pair has to travel as a whole, so the vacancy must also get round the guest, or leave it and come back. A binding energy is positive where the two attract. The activation energies are the highest saddle over the lone guest on its site, with and without the cost of making the vacancy, and hold at low temperature while few guests are paired. But where a vacancy costs less than the binding energy, most guests on these sites are paired in equilibrium, so the one with equilibrium vacancies counts from the pair, and equals the migration barrier. Clusters aren't allowed for. A guest that prefers another sort of site has to pay that difference too. A removed host atom goes to a reservoir at either of two limits. Each is where the host meets that pure element (body-centred cubic Nb; N₂ gas) or, if that comes first, where the other element's vacancies cost nothing. Each method has its own limits, which are named as in r²SCAN. These are outer bounds, which ignore antisites, the host's other compounds and any that the guest would form. A relaxation volume is by how much the defect would swell the crystal at a fixed shape (which the bulk modulus also assumes), and directions are on the conventional cell's three axes.", "known_errors": "Against measurements, the main method's activation energies with equilibrium vacancies, taken at a pure element's chemical potential or midway between the two and not at these records' narrower limits, were 51% off on average (2.25 eV, and at worst 101% too high, for Mo in MoSi₂) for 10 cases in TiC, ZrC, NbC, NiAl, MoSi₂, TiSi₂, CoSi₂ and TiN, and 9 were too high. That misses our mark for the values. The other functionals erred alike. The cell's size and the search's limits explain a part. The rest, which wasn't tested, is probably that real samples are off stoichiometry, and diffuse by clusters of defects or along boundaries. So diffusion in a real film may be many decades faster. The barrier wasn't checked apart from the other terms. In tests, a final mesh 1.6 times as dense moved 9 barriers by 0.01 eV on average (0.4% of their size, and 0.03 eV at most), and 21 vacancies' formation energies by 0.03 eV on average (1.4% of their size, and 0.13 eV at most). Cells of twice the size moved 14 barriers by 0.09 eV on average (3.0% of their size, and 0.39 eV at most), and 12 vacancies' formation energies by 0.07 eV on average (2.3% of their size, and 0.29 eV at most). VASP in our DFT code's place moved 7 barriers by 0.01 eV on average (0.3% of their size, and 0.02 eV at most), and 4 vacancies' formation energies by 0.01 eV on average (0.3% of their size, and 0.02 eV at most). The search can miss a lower path or form. Of 53 routes that a test searched again, twice as hard and with other potentials, 4 ended with a saddle or a resting form over 0.1 eV lower, and 2 with one that much higher, by up to 23% of the barrier. Binding energies are less sure in proportion. The denser mesh moved 7 of them by 0.03 eV on average (9% of their size, and 0.06 eV at most), and the larger cells moved 10 by 0.04 eV (10%, and 0.14 eV at most).", "host": {"name": "Nb₄N₃", "structure": "Nb₄N₃ type, which is rock salt with ordered vacancies on a quarter of the nitrogen sites", "space_group": "I4/mmm (139)", "r²SCAN lattice constants, Å": [4.396, 4.396, 8.615], "r²SCAN bulk modulus, GPa": 299, "supercell": "112 sites, at least 12.31 Å from their images", "formation energy, eV per atom": {"r²SCAN": -1.13, "PBEsol": -1.17, "RPBE": -0.84, "optB86b-vdW": -1.16}, "r²SCAN mean Bader charges, e": {"Nb": 1.36, "N": -1.82}, "r²SCAN chemical potentials, in eV from the pure elements'": {"Nb-rich (where N vacancies cost nothing)": {"Nb": -0.1, "N": -2.51}, "N-rich (where Nb vacancies cost nothing)": {"Nb": -1.73, "N": -0.34}}}, "values": {"migration barrier, eV": {"r²SCAN": 3.71, "PBEsol": 3.43, "RPBE": 3.36, "optB86b-vdW": 3.43}, "vacancy's formation energy, eV": {"against pure Nb": {"r²SCAN": 1.73, "PBEsol": 2.21, "RPBE": 1.45, "optB86b-vdW": 2.07}, "Nb-rich (where N vacancies cost nothing)": {"r²SCAN": 1.63, "PBEsol": 2.2, "RPBE": 1.37, "optB86b-vdW": 2.05}, "N-rich (where Nb vacancies cost nothing)": {"r²SCAN": 0.0, "PBEsol": 0.16, "RPBE": 0.0, "optB86b-vdW": 0.04}}, "activation energy with equilibrium vacancies, eV": {"Nb-rich (where N vacancies cost nothing)": {"r²SCAN": 5.04, "PBEsol": 5.48, "RPBE": 4.51, "optB86b-vdW": 5.28}, "N-rich (where Nb vacancies cost nothing)": {"r²SCAN": 3.71, "PBEsol": 3.44, "RPBE": 3.36, "optB86b-vdW": 3.43}}, "binding energy of the lowest pair, eV": {"r²SCAN": 0.3, "PBEsol": 0.15, "RPBE": 0.23, "optB86b-vdW": 0.2}, "activation energy at a fixed concentration of vacancies, eV": {"r²SCAN": 3.41, "PBEsol": 3.28, "RPBE": 3.14, "optB86b-vdW": 3.23}, "the path's highest hop that moves the guest": {"in which": "the guest moves 2.77 Å", "its top over the lowest pair, eV": {"r²SCAN": 1.3, "PBEsol": 1.21, "RPBE": 1.2, "optB86b-vdW": 1.29}}, "directions": "That barrier is for travel within the (0 0 1) plane or any equivalent. A vacancy that goes further than 5.5 Å from the guest wasn't tried, and might open more directions at that barrier.", "migration barrier in all three dimensions (an upper bound), eV": {"r²SCAN": 4.33, "PBEsol": 4.18, "RPBE": 3.98, "optB86b-vdW": 4.18}, "agreement": "r²SCAN, PBEsol, RPBE and optB86b-vdW put the migration barrier from 3.36 to 3.71 eV, a spread of 9% of r²SCAN's value."}, "rates": {"about": "Each is log₁₀ of a rate in s⁻¹, as ν exp(−E/kT) with that functional's energy. ν is 4.3 THz, the frequency in a sine-shaped well of the limiting hop's r²SCAN height, length and mass. That leaves out the entropy and the number of equivalent hops, which can add two or more decades, and an error of 0.1 eV is 0.75 decades at 400 °C.", "one pair's passages over the highest saddle": {"100 °C": {"r²SCAN": -37.5, "PBEsol": -33.7, "RPBE": -32.8, "optB86b-vdW": -33.7}, "400 °C": {"r²SCAN": -15.2, "PBEsol": -13.1, "RPBE": -12.5, "optB86b-vdW": -13.0}, "800 °C": {"r²SCAN": -4.8, "PBEsol": -3.5, "RPBE": -3.2, "optB86b-vdW": -3.5}}}, "the lowest form, in r²SCAN": {"form": "The guest is on a site of Nb, 0.57 Å from its centre. Empty site: Nb (3.6 Å from the guest).", "guest's nearest atoms' distances, Å": {"N": [2.27, 2.28, 2.28, 2.28, 2.84], "Nb": [2.78, 2.78, 2.78, 2.78]}, "guest's Bader charge, e": 0.44, "guest's Bader volume, Å³": 12.8, "guest's moment, μB": 0.0, "relaxation volume, Å³": -3.8, "atoms around the guest (x y z from it, Å)": "N 2.18 0.00 0.64; N 0.00 -2.18 0.64; N -2.18 0.00 0.64; N 0.00 2.18 0.64; Nb 2.31 0.00 -1.54; Nb 0.00 -2.32 -1.54; Nb 0.00 2.32 -1.54; Nb -2.32 0.00 -1.54; N 0.00 0.00 2.84; Nb 2.18 -2.18 0.74; Nb 2.18 2.18 0.74; Nb -2.18 -2.18 0.74; Nb -2.18 2.18 0.74; N 2.19 -2.19 -1.51; N 2.19 2.19 -1.51; N -2.19 -2.19 -1.51; N -2.19 2.19 -1.51"}, "the highest saddle, in r²SCAN": {"on a hop in which": "an atom of Nb moves 2.96 Å", "that atom's nearest atoms' distances, Å": {"N": [2.0, 2.17, 2.52], "Nb": [2.55]}, "guest's nearest atoms' distances, Å": {"N": [2.22, 2.25, 2.28, 2.35, 2.68], "Nb": [2.76, 2.76, 2.77, 2.81, 2.86]}, "guest's Bader charge, e": 0.58, "guest's Bader volume, Å³": 11.1, "guest's moment, μB": 0.0, "relaxation volume, Å³": -2.4, "atoms around the guest (x y z from it, Å)": "N 2.15 0.03 0.56; N -0.01 -2.19 0.55; N -2.19 0.10 0.63; N 0.18 2.29 0.50; N -0.08 0.05 2.67; Nb 2.24 0.02 -1.61; Nb -2.24 0.07 -1.61; Nb -0.01 -2.24 -1.63; Nb -0.03 2.25 -1.67; Nb -1.44 1.88 1.61; Nb 2.18 -2.17 0.63; Nb -2.21 -2.17 0.60; Nb 2.25 2.22 0.54; Nb 2.08 -0.01 2.67; Nb -0.02 -2.17 2.68; N -2.20 -2.17 -1.61; N 2.20 -2.18 -1.61"}, "path": {"about": "Energies here are r²SCAN's with the quicker settings, over form A, which is the lowest with the final ones. These hops can be repeated without end, and each round advances the guest by 2.2 Å along [0 1 0] on average.", "forms": {"A": {"energy, eV": 0.0, "form": "The guest is on a site of Nb, 0.57 Å from its centre. Empty site: Nb (3.6 Å from the guest)."}, "B": {"energy, eV": 0.54, "form": "The guest is on a site of Nb, 0.38 Å from its centre. Empty site: Nb (2.9 Å from the guest)."}, "C": {"energy, eV": 1.4, "form": "The guest is on a site of Nb, 0.3 Å from its centre. Empty site: Nb (3.3 Å from the guest)."}}, "hops": [{"from": "B", "to": "C", "in which": "an atom of Nb moves 2.96 Å", "top, eV": 3.68}, {"from": "C", "to": "B", "in which": "an atom of Nb moves 2.96 Å", "top, eV": 3.68}, {"from": "B", "to": "B", "in which": "the guest moves 2.77 Å", "top, eV": 1.28}]}, "run_times": ["r²SCAN relaxation of the perfect supercell, in our DFT code (112 atoms): 61 s on 16 vCPUs (AMD EPYC).", "r²SCAN single points at the full cutoff, on the fine mesh with a search for lower electronic states, and on the coarse mesh, in our DFT code, 2 runs (111 to 112 atoms): 877 to 1,091 s each on 16 vCPUs (AMD EPYC).", "single points in PBEsol, RPBE, optB86b-vdW, in our DFT code, 2 runs (111 to 112 atoms): 123 to 143 s each on 8 vCPUs (AMD EPYC).", "relaxations of a reference crystal or molecule in each functional, in our DFT code, 8 runs (1 to 7 atoms): 7 to 106 s each on 8 vCPUs (AMD EPYC).", "a search for forms and paths with the learned potential PET-OMat-S 1.0, which only proposes structures (111 atoms): 792 s on 8 vCPUs (AMD EPYC).", "a stretch of the search for the lowest path, which is many r²SCAN relaxations and elastic bands, in our DFT code (111 atoms): 248 s on one H100.", "r²SCAN single points at the full cutoff, on the fine mesh with a search for lower electronic states, and on the coarse mesh, in our DFT code, 5 runs (111 to 112 atoms): 43 to 63 s each on one H100.", "single points in PBEsol, RPBE, optB86b-vdW, in our DFT code, 2 runs (111 to 112 atoms): 12 to 37 s each on one H100.", "a search for single sites' forms with the learned potential PET-OMat-S 1.0, which only proposes structures, 2 runs (111 to 112 atoms): 116 to 933 s each on 4 vCPUs (AMD EPYC).", "r²SCAN relaxations of one site, in our DFT code, 2 runs (111 to 112 atoms): 266 to 590 s each on 8 vCPUs (AMD EPYC, Intel Xeon 6975P-C)."]}